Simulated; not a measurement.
{"formula": "Pd5SbSe2", "space_group": "I4/mmm", "property": "Mössbauer parameters", "of": {"nucleus": "121Sb"}, "method": {"name": "r²SCAN+rVV10", "program": "dft", "known_error": "In our tests its isomer shifts missed 16 measured ones by 0.5 mm/s on average, and its quadrupole couplings missed 83 measured ones of various elements, three of them Sb's, by 10% in the median."}, "notes": ["The parameters are for atoms at rest. Velocities are for the γ ray of 37.13 keV. The coupling is eQVzz, for the ground level's tabulated quadrupole moment Q of −543 mb (Stone, IAEA, INDC(NDS)-0833, 2021).", "The isomer shift is against InSb, from the density at the nucleus by a straight line that is fitted to the measured shifts of 16 sites. In our tests that line put InSb itself at +0.47 mm/s, and not at zero. How well it ranks similar crystals hasn't been tested.", "Spin–orbit coupling is left out, which can move the gradients at and beside Sb. In our tests it moved some heavy elements' by next to nothing, and Bi's in Bi₂Se₃ by over half."], "structure": {"cell": {"a": 4.07, "c": 17.718}, "sites": [["Pd", "2a", 0, 0, 0], ["Pd", "8g", 0, 0.5, 0.1085], ["Sb", "2b", 0, 0, 0.5], ["Se", "4e", 0, 0, 0.1899]], "relaxed_in": "r²SCAN+rVV10", "starting_structure": "a calculated one from the Alexandria database"}, "values": {"sites": {"Sb": {"isomer_shift_mm_per_s": 0.78, "quadrupole_coupling_mm_per_s": -0.83, "Vzz_1e21_V_per_m2": 1.9, "asymmetry": 0, "Vzz_axis": "along c"}}}, "ground_state": {"method": "r²SCAN+rVV10", "program": "dft", "energy_above_hull_meV_per_atom": 69, "magnetic_order": "none"}, "notes_on_the_results": {"notes": ["By Löwdin's projections, Sb's valence shell holds 1.62 s and 3.19 p electrons, of which the p orbital along the axis of Vzz holds 1.05 electrons, and the two across it 1.07 each on average. These counts move charge from anions to cations, so they compare only between sites with like neighbours, and to about 0.03 electron. In our tests an imbalance of under 0.2 electron followed the gradient poorly. In a few test crystals an s electron was worth about −19 mm/s of shift, and a p electron +1."]}, "run_times": {"this_property": ["r²SCAN+rVV10 single point with electric field gradients, 2 runs (8 atoms): 11 s (1,600 k-points) and 13 s (2,700 k-points) on 16 vCPUs (AMD EPYC).", "r²SCAN+rVV10 single point (8 atoms, 576 k-points): 22 s on 4 vCPUs (AMD EPYC).", "Together these used 7.9 vCPU-minutes."]}}